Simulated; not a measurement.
{"formula": "Cu3Mn2O8", "space_group": "P-1", "property": "magnetic ordering temperature, exchange couplings and magnons", "method": {"name": "r²SCAN linear response, with a classical Monte Carlo", "program": "The DFT code and UppASD 6.0.2"}, "notes": ["The spins are turned slightly, with all the electrons free to relax, and the energy is mapped on E = −Σ J e·e over pairs of unit vectors, so a positive J favours parallel spins.", "The magnons are from linear spin-wave theory without anisotropy.", "The response leaves out the U with which the crystal was relaxed.", "The Curie–Weiss temperature is much rougher than an ordering temperature, and can have the wrong sign where couplings compete.", "A coupling's neighbours are the number of such pairs that an atom of its first site has, on average.", "An element's sites are numbered as they come in the structure.", "The remaining notes are on the crystal's structure and ground state.", "In our tests on ten oxides and oxychlorides of divalent Cu, the gap in r²SCAN with a U missed measured ones by 0.4 eV on average, and was from 1.0 too narrow to 0.4 too wide.", "r²SCAN+U can choose the wrong magnetic order, or give one to a crystal that really has none.", "Where Cu is beyond divalent, the gap and the moments can be false: r²SCAN with a U gave both to LaCuO₃, whose films are paramagnetic metals (Wang et al., arXiv:2504.07369, 2025)."], "caution": "Some of these results are doubtful; see the notes after them.", "values": {"neel_temperature_K": 182, "mean_field_temperature_K": 327, "curie_weiss_temperature_K": -247, "model_keeps_the_order": true, "magnon_bandwidth_meV": 258, "fastest_magnon_speed_km_per_s": 38, "slowest_magnon_speed_km_per_s": 9.4, "mean_spins_with_what_they_induce_μB": {"Cu1": 0.74, "Cu2": 0.8, "Mn": 1.74}, "chief_couplings": [{"pair": "Cu2–Cu2", "distance_Å": 2.97, "neighbours": 1, "spins": "opposed", "J_meV": -15.6}, {"pair": "Cu1–Mn", "distance_Å": 3.06, "neighbours": 2, "spins": "opposed", "J_meV": -18.7}, {"pair": "Cu1–Mn", "distance_Å": 3.16, "neighbours": 2, "spins": "opposed", "J_meV": -17.8}, {"pair": "Cu2–Mn", "distance_Å": 3.13, "neighbours": 1, "spins": "opposed", "J_meV": -27.7}, {"pair": "Cu2–Mn", "distance_Å": 3.15, "neighbours": 1, "spins": "opposed", "J_meV": -17.8}, {"pair": "Cu2–Mn", "distance_Å": 3.32, "neighbours": 1, "spins": "opposed", "J_meV": -8.7}, {"pair": "Cu1–Cu2", "distance_Å": 3.22, "neighbours": 2, "spins": "parallel", "J_meV": -11.8}, {"pair": "Mn–Mn", "distance_Å": 3.62, "neighbours": 1, "spins": "parallel", "J_meV": 9.9}]}, "structure": {"cell": {"a": 5.05, "b": 5.372, "c": 6.406, "alpha": 69.58, "beta": 87.25, "gamma": 68.3}, "sites": [["Cu", "1a", 0, 0, 0], ["Cu", "2i", 0.2715, 0.2108, 0.3183], ["Mn", "2i", 0.3636, 0.3495, 0.7792], ["O", "2i", 0.1384, 0.6769, 0.6453], ["O", "2i", 0.2252, 0.2076, 0.0231], ["O", "2i", 0.3148, 0.6399, 0.1707], ["O", "2i", 0.3763, 0.1379, 0.6258]], "relaxed_in": "r²SCAN+U (U = 3 eV on Cu and 1.7 eV on Mn)", "starting_structure": "a calculated one from the Open Quantum Materials Database"}, "ground_state": {"method": "r²SCAN+U", "program": "dft", "energy_above_hull_meV_per_atom": 190, "magnetic_order": "antiferromagnetic"}, "notes_on_the_results": {"notes": ["In this calculation it is an insulator, with a gap of 0.44 eV. That is judged on a k-mesh, between whose points so narrow a gap may close.", "All of one atom's couplings add up to: Cu1 +73.7, Cu2 +64.6, Mn +104 meV. In such a sum each counts as positive where it favours this order. The model fades them out between 7 and 14 Å, and each sum is of the faded ones, though the chief couplings are given whole. In the model, parallel spins lie 82 meV per spin above this order, with the structure held.", "In the model this order is stable against every small turn, so no spiral, canting or other order lies lower.", "The response is on a k-mesh of 112 points, with a smearing of 0.05 eV.", "With the same couplings, quantum spins that all had one S would have mean-field and Curie–Weiss temperatures (S + 1)/S times as large as these classical ones. But the model's moments differ in size, and if the real spins do too, no such factor holds.", "For Cr, Mn, Fe and Ni, r²SCAN's couplings are usually too strong (judging by Alaei et al., arXiv:2504.15764). Classical spins order too low, which partly hides that in the temperature.", "On Cu, r²SCAN's magnons are probably too high, as Sr₂CuO₂Cl₂'s are by nearly half.", "The remaining notes are on the crystal's structure and ground state.", "In rougher runs, whose k-points may differ, another magnetic order lies only 3.4 meV per Cu or Mn atom above the one that is given, and has a gap in r²SCAN+U that is about 0.3 eV narrower."]}, "run_times": {"this_property": ["r²SCAN single point (26 atoms, 50 k-points, spin-polarised, light settings): 34 s on 16 vCPUs (AMD EPYC).", "r²SCAN single point with exchange couplings (26 atoms, 112 k-points, spin-polarised): 4.0 min on 16 vCPUs (Intel Xeon).", "UppASD, classical Heisenberg Monte Carlo temperature scan with the model's ground state and spin waves (10 spins and 1,926 couplings per cell, supercells of some thousands of spins): 6.2 min on 2 vCPUs (AMD EPYC).", "Together these used 85 vCPU-minutes."]}}